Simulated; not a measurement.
{"formula": "Ca2Ir4InSn3", "space_group": "P-4m2", "property": "orbital make-up of the electronic states", "method": {"name": "r²SCAN, with Löwdin's projections of the states", "program": "our DFT code", "known_error": "In our tests on 61 crystals, our DFT code and VASP agreed within 0.05 eV on a centre and 1 point on a share nine times in ten, but another choice of orbitals often changes a share by 10 to 60% of itself, and typically moves a centre by 0.1 eV, or by 0.3 for an early metal's d and 0.7 for a metal's p."}, "notes": ["Our DFT code projects the states on free atoms' orbitals, made orthogonal by Löwdin's method, and our own script averages over energy, so counts and shares are approximate.", "A shell's centre is the mean energy of the middle 80% of its filled states, over all its element's atoms, and its marks are the means around their 10% and 90% points. Its count includes its share of the bonds, so a formally empty shell has one too.", "Energies are from the Fermi level, and states are counted down to −12 eV, or −17 for In 5s, In 5p, Sn 5s and Sn 5p. A shell may have gaps between its marks, so its centre is a mean and needn't be a level. Weight in a distant band can pull a mark far out, and the centre too.", "Densities of states are of both spins, and are converged to about 5%, except beside narrow peaks and in dips. Those at the Fermi level are averaged over about 0.1 eV, so beside a steep edge they take in its tail.", "The rest of the states lies in shells that aren't named, such as most elements' outer s, or in no orbital, as between the atoms. Most metals' empty p shells aren't projected on, so their neighbours' counts and shares take in part of that weight.", "The empty d shell of Ca is projected on for the shares, and not for the counts.", "The d shell of Ca is wide enough to take in part of the neighbours' states, so its weight at the Fermi level can be too high.", "These states are calculated without spin–orbit coupling, which would split In 5p, Ir 5d and Sn 5p."], "structure": {"cell": {"a": 4.385, "c": 11.12}, "sites": [["Ca", "2g", 0, 0.5, 0.2413], ["Ir", "1a", 0, 0, 0], ["Ir", "1b", 0.5, 0.5, 0], ["Ir", "2g", 0, 0.5, 0.6378], ["In", "1c", 0.5, 0.5, 0.5], ["Sn", "1d", 0, 0, 0.5], ["Sn", "2g", 0, 0.5, 0.8708]], "relaxed_in": "r²SCAN", "starting_structure": "a calculated one from the Alexandria database"}, "values": {"filled_shells": {"Ir 5d": {"electrons_per_atom": 8.3, "centre_eV": -2.46, "lower_mark_eV": -4.4, "upper_mark_eV": -1.2}, "In 5s": {"electrons_per_atom": 1.2, "centre_eV": -6.15, "lower_mark_eV": -9.4, "upper_mark_eV": -2.1}, "In 5p": {"electrons_per_atom": 2.1, "centre_eV": -3.79, "lower_mark_eV": -8.6, "upper_mark_eV": -0.8}, "Sn 5s": {"electrons_per_atom": 1.4, "centre_eV": -8.15, "lower_mark_eV": -9.7, "upper_mark_eV": -3.2}, "Sn 5p": {"electrons_per_atom": 2.9, "centre_eV": -3.61, "lower_mark_eV": -5.8, "upper_mark_eV": -0.9}}, "states_at_the_fermi_level_per_eV_per_atom": 0.42, "mean_states_per_eV_per_atom_in_ranges_from_the_fermi_level": {"−1.5 to 0 eV": 0.57, "−0.3 to 0 eV": 0.41, "0 to 0.3 eV": 0.42, "0 to 1.5 eV": 0.47}, "shares_at_the_fermi_level_percent": {"Ir 5d": 40, "Sn 5p": 22, "Ca 3d": 13, "In 5p": 9, "Sn 5s": 4, "In 5s": 2, "the rest": 11}, "states_at_the_fermi_level_per_eV_per_atom_of_its_element": {"Ca 3d": 0.26, "Ir 5d": 0.41, "In 5s": 0.07, "In 5p": 0.36, "Sn 5s": 0.062, "Sn 5p": 0.3}}, "ground_state": {"method": "r²SCAN", "program": "our DFT code", "energy_above_hull_meV_per_atom": 36, "magnetic_order": "none"}, "notes_on_the_results": {"notes": ["Within 1.5 eV of the Fermi level the density of states, per eV and atom and averaged over about 0.1 eV, is highest (1.08) at −1.40 eV. Within 1.5 eV of the Fermi level it is lowest (0.37) at +0.65 eV."]}, "run_times": {"this_property": ["Our DFT code, r²SCAN single point with density of states, 2 runs (10 atoms, 256 k-points, 1,350-point k-mesh for the density of states): 33 to 38 s each on 16 vCPUs (AMD EPYC).", "Of these, the runs added for the analysis of the shells (methods run: r²SCAN) used 8.8 vCPU-minutes.", "Of these, the runs added for the analysis of the Fermi level (methods run: r²SCAN) used 10 vCPU-minutes.", "A calculation may also rest on runs that weren't added for it."]}}